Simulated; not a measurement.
{"material": "amorphous SiO₂/largely crystalline HfO₂ with an oxide layer of 75% Ti and 25% Mo", "family": "dipole layers between amorphous silica and largely crystalline hafnia", "design": {"dopant": "Ti", "codopant": "Mo", "share": 25}, "added_cations_1e14_per_cm2": {"Mo": 1.81, "Ti": 5.44}, "method": "Learned potentials made this structure. NEP89 quenched the two films, and PET-MAD relaxed them, and then, with every mass set to 25 u, melted the middle of the stack at 5000 K, held it at 3200 K for 4.5 ps, cooled it to 1400 K in 9 ps and then to 100 K, and relaxed it. r²SCAN at 500 eV (PAW, Γ point, dipole correction) then relaxed it for up to 12 steps, towards 0.12 eV/Å. Atoms tagged 0 stayed where the potentials put them, and those tagged 2 moved as one body. The undoped stacks' and crystalline oxides' values were calculated beforehand in the DFT code, with the same PAW files. A threshold shift is the vacuum step of a blank, which is the same stack with a layer of HfO₂, less this stack's.", "check_against_measurements": "This method missed its check: for six elements, differences between mean shifts were 0.32 V off, where 0.25 was allowed and predicting no change gives 0.44. That supports a large change's direction, and not its size. The other quantities are unchecked. No measured shift was compared for Mo. Measured with Ti alone, in other stacks: about +0.25 V for 1 nm of its oxide (Maeng et al., Applied Physics Letters 96, 082905, 2010).", "limits": "There is no silicon channel, gate metal or fixed charge, and the layer was put at the interface by hand. The potentials have no explicit long-range electrostatics. PET-MAD's energies favour large dipoles more than r²SCAN's do, so it probably exaggerates differences between layers. The slab's free faces can set its gap. The melt's height is fixed by an assumed volume for each oxide, which the added thickness mostly repeats.", "note": "This is one small glass. Its step scatters from glass to glass by 0.6 to 1.2 V, depending on the layer, so only the mean of many is a prediction. A state's shares are as the DFT code divides it among the atoms, and another division would give other shares.", "zero_of_the_shifts": "The blank only adds HfO₂ to HfO₂, which should shift nothing, yet its vacuum step lies 0.26 ± 0.05 V from that of the stack with no layer, for an unknown cause. So the zero of these shifts is unsure by about that much, and those from the blank were mostly more negative than the measured ones. This layer's mean shift is negative from the blank and positive from the stack with no layer, so the calculation doesn't show which way it moves a threshold.", "threshold_shift_of_all_cells_V": {"mean": -0.128, "standard_error": 0.061, "cells": 125, "mean_from_the_stack_with_no_layer": 0.131}, "r2SCAN": {"vacuum_step_hafnia_less_silica_eV": -1.557, "slab_gap_eV": 2.618, "highest_filled_state_shares": {"O": 0.94, "Si": 0.0, "Hf": 0.05, "Mo": 0.0, "Ti": 0.0}, "lowest_empty_state_shares": {"O": 0.34, "Si": 0.0, "Hf": 0.03, "Mo": 0.43, "Ti": 0.2}, "threshold_shift_V": 0.192, "largest_force_left_eV_per_angstrom": 0.115, "dopants": {"Mo": {"effective_coordination_number": 4.11, "oxygen_bond_angstrom": 1.791, "share_of_its_oxygens_on_Si": 0.11, "share_of_its_oxygens_on_Hf": 0.56}, "Ti": {"effective_coordination_number": 4.43, "oxygen_bond_angstrom": 1.871, "share_of_its_oxygens_on_Si": 0.21, "share_of_its_oxygens_on_Hf": 0.67}}, "Si_O_Si_bridges": 43, "oxygens_on_one_Si": 10, "O_O_bonds": 0}, "structure_from_the_learned_potentials": {"cell_angstrom": [10.5, 10.5, 30.0], "elements": "O O O O O Si Si O Si Si Si Si O O O O O O Si O O O Si O Si Si O Si Si O O O O O O Si O O O O Si O O O O Si Si Si O O O Si Si Si O O O O O O O Si O O O Si O O Si Si O O Hf O O O Hf Hf O O O O Hf O O Hf O O Hf O Hf O O O Hf O O O O O Hf Hf O O O O O O O Hf O O O O O O O Hf Hf Hf Hf O O O O O Hf O O Hf Hf O O Hf Hf O O Hf Hf O Hf Hf O O O Mo Ti O O Ti O O O Ti O O Mo Ti O Ti O O O O Ti O O O O O", "tags": "00011101110100101100001110110011101000110001010010101100001001111000111112211211212111211122221112222112222221121112112221112222221211211211122111111111111111111111111111", "positions_angstrom": [[0.65, 7.372, 8.843], [7.923, 1.244, 9.072], [8.606, 9.774, 6.059], [4.345, 5.909, 13.631], [2.99, 10.243, 10.978], [7.64, 7.008, 10.198], [7.054, 9.508, 6.502], [6.8, 8.266, 10.722], [8.227, 2.826, 9.438], [4.379, 9.492, 10.628], [3.577, 5.791, 7.434], [0.664, 1.461, 13.096], [9.646, 9.429, 8.367], [1.666, 3.479, 5.507], [9.166, 7.47, 10.291], [0.365, 2.667, 7.605], [0.168, 2.983, 13.031], [3.927, 8.105, 9.794], [6.63, 6.561, 7.237], [2.725, 1.775, 7.129], [2.504, 6.864, 6.835], [7.392, 6.573, 8.682], [4.325, 5.005, 12.301], [0.834, 1.108, 11.538], [7.011, 4.256, 11.628], [6.426, 0.661, 8.809], [5.376, 0.145, 9.973], [9.788, 3.76, 11.914], [10.016, 9.482, 6.799], [9.395, 3.806, 5.734], [9.533, 3.126, 10.398], [7.35, 5.757, 11.164], [4.838, 0.263, 15.291], [0.58, 0.2, 6.616], [5.312, 7.83, 18.523], [1.262, 1.297, 7.618], [8.175, 3.65, 8.047], [7.003, 2.709, 5.808], [6.947, 3.284, 10.333], [4.559, 5.844, 10.92], [0.353, 3.848, 6.458], [1.536, 0.612, 9.047], [5.041, 6.431, 7.526], [2.799, 4.405, 12.188], [3.737, 4.37, 6.688], [3.175, 6.694, 14.45], [5.783, 1.675, 6.117], [3.136, 2.977, 6.123], [8.294, 3.876, 12.553], [4.432, 2.27, 5.39], [8.305, 1.144, 18.727], [7.929, 3.869, 6.461], [3.351, 6.572, 10.101], [1.488, 0.048, 10.54], [6.676, 9.743, 8.075], [6.801, 7.912, 6.332], [5.627, 1.62, 7.752], [6.175, 0.134, 5.675], [8.289, 8.492, 18.411], [0.434, 5.36, 7.075], [0.163, 8.031, 6.382], [10.19, 8.43, 9.545], [0.522, 9.266, 10.625], [5.612, 4.033, 12.411], [4.952, 9.171, 12.122], [0.928, 6.899, 7.288], [2.892, 5.455, 8.865], [7.207, 5.324, 6.35], [6.44, 10.388, 15.214], [1.636, 5.595, 12.237], [2.104, 6.694, 11.13], [0.145, 5.136, 11.81], [8.638, 1.928, 16.997], [1.342, 0.221, 22.597], [10.086, 8.326, 24.607], [4.352, 2.262, 18.876], [5.884, 4.702, 17.28], [3.089, 1.638, 23.08], [5.453, 0.194, 18.121], [7.746, 3.827, 17.081], [6.591, 0.268, 24.552], [9.06, 8.506, 15.237], [10.087, 6.886, 23.084], [4.162, 5.074, 18.472], [6.592, 5.096, 19.075], [8.121, 5.088, 20.501], [4.838, 8.001, 22.793], [3.526, 6.703, 20.897], [1.199, 0.095, 20.476], [1.506, 1.38, 18.94], [4.839, 9.474, 24.182], [8.35, 5.472, 22.598], [3.088, 0.269, 24.553], [8.335, 7.998, 22.796], [4.922, 0.688, 20.176], [1.32, 6.701, 19.12], [6.627, 1.39, 20.984], [6.585, 8.327, 24.61], [4.838, 2.752, 22.79], [6.59, 5.517, 24.552], [4.839, 4.224, 24.181], [0.994, 5.134, 20.494], [8.813, 8.788, 12.468], [10.091, 5.518, 24.557], [3.089, 5.519, 24.555], [3.089, 8.328, 24.608], [8.35, 0.221, 22.598], [1.341, 5.471, 22.598], [10.091, 0.266, 24.555], [2.404, 5.745, 17.719], [9.948, 6.637, 20.899], [8.339, 2.75, 22.795], [10.212, 0.716, 16.652], [6.446, 9.535, 20.134], [9.153, 5.825, 18.46], [1.338, 7.999, 22.797], [3.501, 8.262, 14.354], [2.854, 10.041, 14.852], [3.087, 6.889, 23.082], [6.586, 6.888, 23.084], [1.339, 9.474, 24.183], [6.6, 4.027, 21.212], [0.906, 9.403, 18.769], [3.201, 6.19, 15.984], [4.843, 0.225, 22.597], [10.09, 3.077, 24.605], [8.339, 9.473, 24.182], [6.587, 3.078, 24.606], [1.341, 2.749, 22.793], [1.341, 4.223, 24.182], [10.036, 7.901, 19.25], [3.091, 3.077, 24.607], [10.105, 3.399, 16.561], [5.006, 4.997, 20.534], [6.588, 1.64, 23.082], [9.839, 9.319, 20.641], [10.123, 1.289, 20.965], [8.342, 4.223, 24.182], [4.847, 8.105, 20.458], [9.862, 4.08, 20.489], [8.342, 0.282, 20.488], [10.09, 1.636, 23.081], [4.84, 5.474, 22.596], [3.003, 1.477, 20.94], [6.992, 10.144, 13.739], [9.515, 5.066, 16.816], [1.22, 0.164, 17.36], [3.572, 9.617, 20.275], [0.926, 9.018, 13.643], [2.714, 2.782, 19.476], [8.684, 5.879, 15.466], [4.998, 3.091, 16.425], [2.851, 1.052, 16.643], [7.379, 7.332, 15.341], [1.754, 6.26, 13.718], [7.176, 1.116, 15.942], [9.744, 9.35, 13.824], [6.67, 8.742, 12.499], [0.602, 5.837, 16.641], [6.538, 9.049, 18.176], [6.621, 9.022, 16.154], [1.97, 1.065, 13.916], [1.721, 9.322, 16.246], [9.834, 0.696, 13.756], [4.589, 1.447, 16.919], [1.598, 4.12, 18.655], [6.237, 6.303, 16.22], [2.976, 4.093, 20.758], [6.395, 6.72, 20.982], [6.765, 7.364, 13.686]]}, "structure_after_r2SCAN": {"cell_angstrom": [10.5, 10.5, 30.0], "elements": "O O O O O Si Si O Si Si Si Si O O O O O O Si O O O Si O Si Si O Si Si O O O O O O Si O O O O Si O O O O Si Si Si O O O Si Si Si O O O O O O O Si O O O Si O O Si Si O O Hf O O O Hf Hf O O O O Hf O O Hf O O Hf O Hf O O O Hf O O O O O Hf Hf O O O O O O O Hf O O O O O O O Hf Hf Hf Hf O O O O O Hf O O Hf Hf O O Hf Hf O O Hf Hf O Hf Hf O O O Mo Ti O O Ti O O O Ti O O Mo Ti O Ti O O O O Ti O O O O O", "tags": "00011101110100101100001110110011101000110001010010101100001001111000111112211211212111211122221112222112222221121112112221112222221211211211122111111111111111111111111111", "positions_angstrom": [[0.65, 7.372, 8.843], [7.923, 1.244, 9.072], [8.606, 9.774, 6.059], [4.163, 5.803, 13.749], [2.962, 10.298, 10.968], [7.595, 7.019, 10.213], [7.054, 9.508, 6.502], [6.695, 8.22, 10.782], [8.18, 2.831, 9.438], [4.318, 9.498, 10.611], [3.577, 5.791, 7.434], [0.486, 1.371, 13.104], [9.646, 9.429, 8.367], [1.666, 3.479, 5.507], [9.109, 7.532, 10.304], [0.365, 2.667, 7.605], [0.026, 2.908, 13.076], [3.829, 8.112, 9.794], [6.63, 6.561, 7.237], [2.725, 1.775, 7.129], [2.504, 6.864, 6.835], [7.392, 6.573, 8.682], [4.221, 5.0, 12.35], [0.759, 1.093, 11.545], [6.931, 4.253, 11.614], [6.426, 0.661, 8.809], [5.367, 0.12, 9.972], [9.687, 3.706, 11.94], [10.016, 9.482, 6.799], [9.395, 3.806, 5.734], [9.466, 3.086, 10.42], [7.325, 5.744, 11.159], [4.451, 0.199, 15.446], [0.58, 0.2, 6.616], [4.702, 7.829, 18.599], [1.262, 1.297, 7.618], [8.175, 3.65, 8.047], [7.003, 2.709, 5.808], [6.878, 3.292, 10.305], [4.469, 5.909, 11.014], [0.353, 3.848, 6.458], [1.536, 0.612, 9.047], [5.041, 6.431, 7.526], [2.71, 4.378, 12.162], [3.737, 4.37, 6.688], [2.954, 6.551, 14.554], [5.783, 1.675, 6.117], [3.136, 2.977, 6.123], [8.187, 3.827, 12.555], [4.432, 2.27, 5.39], [7.786, 1.193, 18.879], [7.929, 3.869, 6.461], [3.275, 6.577, 10.123], [1.452, 0.06, 10.542], [6.676, 9.743, 8.075], [6.801, 7.912, 6.332], [5.627, 1.62, 7.752], [6.175, 0.134, 5.675], [7.728, 8.786, 18.871], [0.434, 5.36, 7.075], [0.163, 8.031, 6.382], [10.18, 8.428, 9.545], [0.515, 9.255, 10.63], [5.534, 4.059, 12.405], [4.799, 9.136, 12.132], [0.928, 6.899, 7.288], [2.892, 5.455, 8.865], [7.207, 5.324, 6.35], [6.071, 10.369, 15.359], [1.53, 5.547, 12.218], [1.996, 6.655, 11.119], [0.045, 5.071, 11.811], [8.154, 1.983, 17.17], [0.737, 0.18, 22.684], [9.482, 8.285, 24.694], [3.808, 2.227, 19.015], [5.363, 4.769, 17.361], [2.485, 1.596, 23.167], [4.932, 0.168, 18.266], [7.245, 3.889, 17.139], [5.986, 0.226, 24.638], [8.719, 8.521, 15.406], [9.483, 6.845, 23.17], [3.656, 5.105, 18.6], [6.087, 5.034, 19.166], [7.568, 5.035, 20.601], [4.233, 7.959, 22.88], [2.852, 6.654, 21.011], [0.586, 0.092, 20.582], [0.938, 1.376, 19.01], [4.234, 9.433, 24.269], [7.745, 5.431, 22.684], [2.484, 0.227, 24.64], [7.731, 7.957, 22.882], [4.333, 0.638, 20.343], [0.776, 6.699, 19.187], [6.07, 1.314, 21.071], [5.98, 8.285, 24.696], [4.234, 2.711, 22.877], [5.985, 5.476, 24.639], [4.234, 4.182, 24.267], [0.484, 5.14, 20.565], [8.605, 8.65, 12.617], [9.487, 5.476, 24.644], [2.484, 5.478, 24.642], [2.485, 8.287, 24.694], [7.745, 0.179, 22.684], [0.736, 5.43, 22.685], [9.486, 0.225, 24.642], [1.892, 5.74, 17.785], [9.384, 6.597, 20.994], [7.734, 2.708, 22.882], [9.711, 0.73, 16.706], [5.743, 9.477, 20.327], [8.594, 5.999, 18.456], [0.733, 7.958, 22.883], [3.248, 8.134, 14.576], [2.5, 9.899, 15.005], [2.482, 6.847, 23.169], [5.982, 6.846, 23.17], [0.734, 9.432, 24.269], [6.038, 3.978, 21.322], [0.287, 9.434, 18.839], [2.874, 5.963, 16.063], [4.239, 0.184, 22.684], [9.486, 3.035, 24.691], [7.734, 9.431, 24.269], [5.982, 3.037, 24.693], [0.737, 2.708, 22.88], [0.736, 4.181, 24.269], [9.502, 7.91, 19.402], [2.486, 3.036, 24.693], [9.636, 3.429, 16.8], [4.454, 4.929, 20.634], [5.983, 1.598, 23.168], [9.409, 9.261, 20.875], [9.503, 1.242, 21.048], [7.737, 4.182, 24.268], [4.184, 8.046, 20.54], [9.336, 4.091, 20.474], [7.754, 0.115, 20.54], [9.485, 1.595, 23.167], [4.235, 5.432, 22.683], [2.399, 1.447, 21.043], [6.686, 10.046, 13.915], [9.012, 5.102, 16.896], [0.705, 0.169, 17.448], [2.944, 9.58, 20.364], [0.67, 8.885, 13.85], [2.156, 2.734, 19.571], [8.253, 5.862, 15.465], [4.529, 3.091, 16.581], [2.392, 1.042, 16.766], [7.015, 7.348, 15.42], [1.588, 6.18, 13.713], [6.751, 1.141, 16.063], [9.491, 9.27, 13.974], [6.477, 8.683, 12.573], [0.126, 5.844, 16.698], [5.941, 9.059, 18.319], [6.266, 9.03, 16.337], [1.736, 0.927, 13.985], [1.313, 9.293, 16.404], [9.629, 0.592, 13.694], [4.113, 1.441, 17.037], [1.12, 4.133, 18.725], [5.86, 6.384, 16.348], [2.408, 4.046, 20.866], [5.752, 6.665, 21.059], [6.435, 7.303, 13.747]]}, "run_times": ["melt and quench of 2 cells with the learned potential PET-MAD, 64 runs (170 atoms): 2,052 to 5,872 s each on 4 vCPUs (AMD EPYC, Intel Xeon).", "r²SCAN relaxation, 127 runs (170 atoms): 117 to 719 s each on 16 vCPUs (AMD EPYC, Intel Xeon).", "HSE06 single point, 4 runs (170 atoms): 478 to 1,026 s each on 16 vCPUs (AMD EPYC, Intel Xeon)."]}